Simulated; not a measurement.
{"formula": "BaV2O6·H2O", "space_group": "P2_12_12_1", "property": "the gap in a hybrid made for molecules, with unscreened exchange at long range", "method": {"name": "a long-range corrected hybrid, starting from the crystal as relaxed in r²SCAN", "program": "dft", "settings": {"hybrid": "LC-wPBE"}, "run_in": "LC-ωPBE", "as_run": ["The DFT code calculated the crystal as relaxed in r²SCAN, with no atom moved, in LC-ωPBE, which has no exact exchange at short range and 100% at long range, on PBE."], "in_general": "CAM-B3LYP (Yanai et al., 2004) and LC-ωPBE (Vydrov and Scuseria, 2006) lack a crystal's screening. Spin–orbit coupling and zero-point motion are left out. Allowing for those, in our tests CAM-B3LYP's gaps were 1 to 3 eV too wide in semiconductors and main-group oxides, and LC-ωPBE's 4 to 5, reaching 5 and 7 with partly filled d shells. CAM-B3LYP was within about 1 eV in alkali halides and alkaline-earth fluorides. The DFT code gives the levels and the moments. Our own scripts find the band edges, taking levels between the k-mesh's points from a like hybrid of shorter range."}, "notes": ["The DFT code calculated the crystal as relaxed in r²SCAN, with no atom moved, in LC-ωPBE, which has no exact exchange at short range and 100% at long range, on PBE."], "structure": {"cell": {"a": 7.39, "b": 8.996, "c": 9.797}, "sites": [["Ba", "4a", 0.237, 0.1051, 0.4737], ["V", "4a", 0.0308, 0.7708, 0.6769], ["V", "4a", 0.2215, 0.4971, 0.4918], ["O", "4a", 0.0075, 0.2373, 0.6607], ["O", "4a", 0.0558, 0.5956, 0.5911], ["O", "4a", 0.1023, 0.3818, 0.3954], ["O", "4a", 0.1051, 0.8598, 0.3353], ["O", "4a", 0.1419, 0.6041, 0.0848], ["O", "4a", 0.1573, 0.3734, 0.8896], ["O", "4a", 0.2139, 0.8733, 0.6705], ["H", "4a", 0.0156, 0.8719, 0.2628], ["H", "4a", 0.152, 0.7599, 0.3258]], "relaxed_in": "r²SCAN", "starting_structure": "one from the Crystallography Open Database (Avtamonova et al., Izvestiya Akademii Nauk SSSR, Neorganicheskie Materialy, 1988), to which we added H by geometry"}, "values": {"band_gap_by_LC-ωPBE_in_eV": 10.29}, "notes_on_the_results": {"notes": ["Band gap (LC-ωPBE): 10.29 eV, indirect, from Γ to the zone-boundary point k = (0.5, 0.5, 0). The least direct gap is 10.34 eV, at Γ. r²SCAN's own gap is 3.53 eV, and its least direct gap is 3.57 eV. Here k is in the reciprocal axes of the conventional cell."]}, "run_times": {"this_calculation": ["LC-ωPBE single point (48 atoms, 12 k-points): 1.9 min on 32 vCPUs (AMD EPYC).", "The DFT code, double-range-separated hybrid single point with band energies (48 atoms, 12 k-points, bands at 7 k-points): 5.5 min on 32 vCPUs (Intel Xeon).", "Together these used 3.9 vCPU-hours."]}}